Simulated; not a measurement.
{"formula": "VRh4Pt3", "space_group": "I4/mmm", "property": "relaxed structure and formation energy", "method": {"name": "r²SCAN", "program": "dft", "known_error": "On alloys and other crystals with few anions or none in our tests, it missed measured formation enthalpies by 0.05 eV per atom and volumes by 1.5% on average. Its competing phases and elements may have used any of our builds. Put on one zero, their energies agreed within 0.13 meV per atom in nine of ten, but about one magnetic run in fifty ended in another state."}, "notes": ["A learned potential took the relaxation's first steps, and DFT finished it. No distortion of lower symmetry was looked for, except any that an order of spins or orbitals brings, so the crystal may be unstable against one.", "The values with spin–orbit coupling rest on a further run, with no atom moved. All the others leave it out.", "The hull is built from a list of measured and predicted phases of these elements, in the same method. Most of those were relaxed by a learned potential and then loosely by DFT, which in a few left the potential's cell as it was.", "In our tests the cohesive energies of 22 transition metals missed by 0.4 eV per atom on average, and a compound carries its elements' errors in proportion.", "The states at the Fermi level are averaged over about 0.1 eV.", "A label such as Pt1 counts that element's sites, in the structure's order.", "The formation energy is relative to bcc V, fcc Rh and fcc Pt.", "Our list of phases has no other structure of this formula, so none was compared."], "values": {"formation_energy_eV_per_atom": -0.296, "energy_above_hull_meV_per_atom": 17, "cohesive_energy_eV_per_atom": 5.73, "band_gap_eV": 0.0, "states_at_fermi_level_per_eV_per_atom": 0.68, "unenhanced_sommerfeld_coefficient_mJ_per_K2_per_mol_of_atoms": 1.6, "density_g_per_cm3": 15.37, "volume_Å3_per_atom": 14.15, "magnetic_order": "none", "formation_energy_with_spin_orbit_eV_per_atom": -0.296, "band_gap_with_spin_orbit_eV": 0.0, "states_at_fermi_level_with_spin_orbit_per_eV_per_atom": 0.72, "dimensions_of_bonding": 3, "is_polar": false, "nearest_neighbours_Å": {"Rh–Pt": 2.65, "V–Rh": 2.65, "Pt–Pt": 2.72}, "neighbours": {"V": "8 Rh at 2.65 Å and 4 Pt at 2.72 Å [cuboctahedron]", "Rh": "2 V at 2.65 Å, 6 Pt (2 at 2.65, 2 at 2.74 and 2 at 2.83 Å) and 4 Rh at 2.72 Å [cuboctahedron]", "Pt1": "8 Rh at 2.65 Å and 4 V at 2.72 Å [cuboctahedron]", "Pt2": "4 Pt at 2.72 Å and 8 Rh (4 at 2.74 and 4 at 2.83 Å) [cuboctahedron]"}, "shortest_distances_of_other_pairs_Å": {"V–V": 3.84}, "lowest_mixture_of_other_formulas": [{"formula": "VRh4Pt4", "space_group": "I4/mmm", "share_of_atoms": 0.844, "formation_energy_eV_per_atom": -0.308, "structure_is_from": "our own calculations"}, {"formula": "VRh5", "space_group": "Cmmm", "share_of_atoms": 0.094, "formation_energy_eV_per_atom": -0.291, "structure_is_from": "OQMD"}, {"formula": "VRh3", "space_group": "P6_3/mmc", "share_of_atoms": 0.062, "formation_energy_eV_per_atom": -0.424, "structure_is_from": "the Materials Project"}], "energy_above_that_mixture_meV_per_atom": 17}, "structure": {"cell": {"a": 3.84, "c": 15.36}, "sites": [["V", "2a", 0, 0, 0], ["Rh", "8g", 0, 0.5, 0.1186], ["Pt", "2b", 0, 0, 0.5], ["Pt", "4e", 0, 0, 0.2544]], "relaxed_in": "r²SCAN", "before_relaxation": {"source": "a calculated one from the Alexandria database", "space_group": "I4/mmm", "cell": {"a": 3.872, "c": 15.511}, "sites": [["V", "2a", 0, 0, 0], ["Rh", "8g", 0, 0.5, 0.1188], ["Pt", "2b", 0, 0, 0.5], ["Pt", "4e", 0, 0, 0.2542]]}}, "notes_on_the_results": {"notes": ["The VRh₃ in the mixture lies 9 meV per atom below a measured form, which is in space group Pm-3m (COD 1523066).", "The relaxed crystal is itself among the listed phases, one from Alexandria.", "No lower state came from starting with parallel or opposed spins."]}, "run_times": {"relaxation_and_ground_state": ["The learned potential PET-OMat, first guess at the structure, which DFT may not use (8 atoms): 17 s on 4 vCPUs (AMD EPYC).", "r²SCAN single point, 11 runs: from 6 s (8 atoms, 392 k-points, light settings) to 28 s (8 atoms, 400 k-points, spin-polarised, light settings) on 4 vCPUs (AMD EPYC), summing to 3.0 min.", "r²SCAN single point (16 atoms, 200 k-points, spin-polarised, light settings): 14 s on 16 vCPUs (AMD EPYC).", "r²SCAN relaxation (8 atoms, 400 k-points, 5 steps): 15 s on 4 vCPUs (AMD EPYC).", "r²SCAN single point with band energies (8 atoms, 400 k-points, bands at 172 k-points): 14 s on 4 vCPUs (AMD EPYC).", "r²SCAN single point with density of states (8 atoms, 243 k-points, 1,944-point k-mesh for the density of states): 15 s on 4 vCPUs (AMD EPYC).", "r²SCAN+SOC single point with density of states (8 atoms, 243 k-points, 1,944-point k-mesh for the density of states): 20 s on 16 vCPUs (AMD EPYC).", "Together these used 25 vCPU-minutes."]}}